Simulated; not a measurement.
{"formula": "K2Sb(SO4)F3", "space_group": "P2_12_12_1", "property": "relaxed structure and formation energy", "method": {"name": "r²SCAN", "program": "dft", "known_error": "On oxides and halides in our tests, it missed measured formation enthalpies by 0.07 eV per atom and volumes by 1% on average. Its competing phases and elements may have used any of our builds. Put on one zero, their energies agreed within 0.13 meV per atom in nine of ten, but about one magnetic run in fifty ended in another state."}, "notes": ["The values with spin–orbit coupling rest on a further run, with no atom moved. All the others leave it out.", "The hull is built from a list of measured and predicted phases of these elements, in the same method. Most of those were relaxed by a learned potential and then loosely by DFT, which in a few left the potential's cell as it was.", "A label such as K1 counts that element's sites, in the structure's order.", "Our list of phases has no other structure of this formula, so none was compared.", "The gap in r²SCAN is typically 20 to 30% too narrow, by our tests."], "structure": {"cell": {"a": 5.675, "b": 9.027, "c": 14.023}, "sites": [["K", "4a", 0.004, 0.0007, 0.1886], ["K", "4a", 0.0213, 0.8178, 0.8873], ["Sb", "4a", 0.0295, 0.4432, 0.0236], ["S", "4a", 0.0299, 0.7041, 0.6597], ["O", "4a", 0.0824, 0.62, 0.5694], ["O", "4a", 0.0837, 0.348, 0.8688], ["O", "4a", 0.1351, 0.1184, 0.7824], ["O", "4a", 0.2505, 0.7339, 0.7112], ["F", "4a", 0.0493, 0.5959, 0.1284], ["F", "4a", 0.2128, 0.0781, 0.5355], ["F", "4a", 0.2422, 0.5828, 0.9599]], "relaxed_in": "r²SCAN", "before_relaxation": {"source": "a measured one from the Crystallography Open Database", "space_group": "P2_12_12_1", "cell": {"a": 5.601, "b": 9.072, "c": 14.18}, "sites": [["K", "4a", 0.0043, 0.0093, 0.1912], ["K", "4a", 0.02, 0.8136, 0.8889], ["Sb", "4a", 0.027, 0.4422, 0.0224], ["S", "4a", 0.0223, 0.7064, 0.6615], ["O", "4a", 0.069, 0.6203, 0.5757], ["O", "4a", 0.07, 0.352, 0.8684], ["O", "4a", 0.156, 0.134, 0.7819], ["O", "4a", 0.241, 0.7245, 0.7142], ["F", "4a", 0.039, 0.5938, 0.1243], ["F", "4a", 0.215, 0.0736, 0.5354], ["F", "4a", 0.246, 0.5773, 0.9612]]}}, "values": {"formation_energy_eV_per_atom": -2.232, "energy_above_hull_meV_per_atom": 0, "cohesive_energy_eV_per_atom": 4.16, "band_gap_eV": 5.36, "gap_is_direct": false, "least_direct_gap_eV": 5.39, "density_g_per_cm3": 3.26, "volume_Å3_per_atom": 16.33, "magnetic_order": "none", "formation_energy_with_spin_orbit_eV_per_atom": -2.228, "band_gap_with_spin_orbit_eV": 5.3, "least_direct_gap_with_spin_orbit_eV": 5.32, "dimensions_of_bonding": 3, "is_polar": false, "nearest_neighbours_Å": {"S–O": 1.46, "Sb–F": 1.96, "K–O": 2.66, "K–F": 2.67}, "neighbours": {"K1": "4 O at 2.66 to 2.92 Å and 3 F (1 at 2.67, 1 at 2.72 and 1 at 2.77 Å)", "K2": "6 F at 2.67 to 3.10 Å and 4 O at 2.86 to 3.15 Å [1 more O at 3.65 Å]", "Sb": "3 F (1 at 1.96 and 2 at 2.02 Å) and 2 O at 2.36 Å", "S": "4 O at 1.46 to 1.51 Å", "O1 and O2": "1 S at 1.50 to 1.51 Å, 1 Sb at 2.36 Å (S–O–Sb 120 to 122°) and 1 K at 2.86 Å", "O3": "1 S at 1.46 Å and 3 K (1 at 2.66, 1 at 3.11 and 1 at 3.15 Å)", "O4": "1 S at 1.47 Å and 3 K (1 at 2.79, 1 at 2.89 and 1 at 2.92 Å)", "F1, F2 and F3": "1 Sb at 1.96 to 2.02 Å and 3 K at 2.67 to 3.10 Å"}, "shortest_distances_of_other_pairs_Å": {"K–S": 3.35, "K–Sb": 3.74}, "lowest_mixture_of_other_formulas": [{"formula": "K2Sb2(SO4)F6", "space_group": "P2_1/c", "share_of_atoms": 0.682, "formation_energy_eV_per_atom": -2.307, "structure_is_from": "the Materials Project"}, {"formula": "K2SO4", "space_group": "Pnma", "share_of_atoms": 0.318, "formation_energy_eV_per_atom": -2.047, "structure_is_from": "the Materials Project"}], "energy_above_that_mixture_meV_per_atom": -7}, "measured": ["Measured at an unlisted temperature: a = 5.601 Å, b = 9.072 Å and c = 14.180 Å (Journal of the Chemical Society. Dalton Transactions, Inorganic Chemistry, page 2313, 1982; COD 4031396). The relaxed volume is 0.3% smaller. In the measured cell, the relaxed fractional coordinates put every atom within 0.19 Å of its measured place.", "Measured: volume 16.38 Å³/atom (diffraction)."], "notes_on_the_results": {"notes": ["DFT reaches this structure both by itself and after a learned potential has taken the relaxation's first steps. No distortion of lower symmetry was looked for, except any that an order of spins or orbitals brings, so the crystal may be unstable against one.", "Through its 2 O and 3 F, Sb shares corners with 2 S. Through its 4 O, S shares corners with 2 Sb. That count leaves out K.", "The formation energy is relative to bcc K, rhombohedral Sb, orthorhombic S₈, O₂ molecules and F₂ molecules.", "The relaxed crystal is itself among the listed phases, one from the Materials Project, and the Materials Project or the COD lists a sample in its space group.", "No moments survive from a start with parallel spins.", "The band gap is indirect, from the zone-boundary point k = (0.5, 0, 0.5) to a point near k = (0.43, 0.42, 0). The least direct gap lies at the zone-boundary point k = (0.5, 0, 0.5). Here k is in the reciprocal axes of the conventional cell."]}, "run_times": {"relaxation_and_ground_state": ["The learned potential PET-MAD, first guess at the structure, which DFT may not use (44 atoms): 18 s on 4 vCPUs (AMD EPYC).", "r²SCAN single point, 3 runs (44 atoms): from 24 s (16 k-points, spin-polarised) to 28 s (60 k-points) on 16 vCPUs (AMD EPYC), summing to 76 s.", "r²SCAN single point (44 atoms, 12 k-points): 30 s on 4 vCPUs (AMD EPYC).", "r²SCAN relaxation, 2 runs (44 atoms): 28 s (12 k-points, 8 steps) and 31 s (16 k-points, 6 steps) on 16 vCPUs (AMD EPYC).", "r²SCAN single point with band energies, 4 runs (44 atoms, 12 k-points): from 22 s (bands at 13 k-points) to 43 s (bands at 48 k-points) on 16 vCPUs (AMD EPYC), summing to 2.2 min.", "r²SCAN+SOC single point with band energies (44 atoms, 12 k-points, bands at 13 k-points): 75 s on 16 vCPUs (AMD EPYC).", "Together these used 94 vCPU-minutes."]}}